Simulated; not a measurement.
{"material": "amorphous Hf₆₅Zr₁₉Y₁₁Ti₅ oxide", "nominal_atomic_percent": {"Hf": 22.07, "O": 66.04, "Ti": 1.7, "Y": 3.74, "Zr": 6.45}, "how_its_cells_were_made": "The learned potential PET-MAD-S 1.6 cooled 6 melts of about 100 atoms (starting temperature 4200 to 4500 K) at 92 to 290 K/ps, with its pressure corrected to DFT's, to 45% of their starting temperature, and then to 300 K in a few ps. VASP, in r²SCAN+rVV10 without spin, then relaxed each glass's atoms and volume at 0 K. Springs kept the hot anions from pairing. So fast a quench leaves more disorder than a real glass has, and the composition may really crystallise or unmix.", "cell": "Number 4 of 6. One cell's values scatter about the glass's.", "atoms_in_the_cell": {"Hf": 22, "O": 66, "Ti": 2, "Y": 4, "Zr": 6}, "structure": {"method": "A learned potential's quench, last relaxed in r²SCAN+rVV10 by our DFT code.", "cubic_cell_side_angstrom": 10.703, "positions_angstrom": {"Hf": [[4.74, 10.65, 6.48], [4.04, 9.73, 3.5], [9.98, 2.55, 4.34], [1.24, 5.99, 0.85], [0.94, 8.66, 3.27], [2.31, 8.27, 6.5], [10.16, 2.13, 8.83], [1.9, 4.27, 8.68], [10.32, 0.07, 1.09], [2.3, 0.11, 8.8], [9.35, 5.59, 3.87], [5.41, 1.97, 3.84], [2.06, 1.6, 2.55], [3.95, 4.21, 1.19], [5.6, 6.38, 3.95], [5.31, 0.83, 0.92], [7.1, 4.47, 1.59], [2.35, 4.51, 4.17], [9.24, 7.48, 1.23], [5.11, 2.52, 8.96], [10.59, 8.46, 9.21], [10.14, 3.34, 1.12]], "O": [[6.44, 1.17, 9.97], [1.45, 2.41, 4.3], [2.88, 8.51, 2.38], [5.55, 8.23, 3.44], [3.96, 5.6, 4.74], [0.27, 3.79, 9.89], [3.55, 3.26, 3.11], [8.83, 9.42, 5.57], [5.78, 0.01, 4.64], [9.63, 1.63, 10.7], [3.7, 10.63, 10.28], [3.74, 1.31, 7.83], [1.49, 2.26, 8.3], [4.82, 9.64, 1.45], [8.8, 3.63, 2.78], [10.2, 5.41, 1.65], [5.24, 5.69, 1.92], [6.02, 6.4, 8.46], [7.76, 8.61, 1.93], [1.95, 10.43, 3.71], [3.82, 1.32, 5.21], [10.48, 1.71, 2.47], [3.86, 3.95, 8.43], [1.52, 3.23, 1.44], [0.67, 5.29, 7.48], [10.0, 9.93, 2.84], [6.36, 6.4, 5.75], [3.96, 7.72, 10.53], [9.53, 9.21, 0.09], [3.99, 0.92, 2.58], [8.32, 1.47, 4.83], [1.56, 0.13, 1.05], [9.34, 6.44, 5.69], [6.14, 9.21, 7.3], [3.43, 6.87, 7.45], [8.91, 3.95, 5.52], [9.83, 7.39, 3.23], [2.66, 5.12, 10.39], [6.3, 9.0, 9.86], [6.03, 3.18, 5.3], [6.2, 1.13, 7.39], [7.43, 5.77, 3.19], [1.54, 7.59, 4.82], [4.11, 2.41, 0.12], [2.59, 3.87, 6.19], [8.36, 3.89, 0.11], [7.66, 6.35, 0.4], [5.77, 3.07, 2.09], [6.67, 0.79, 2.4], [0.39, 8.46, 7.26], [0.31, 4.53, 4.2], [6.42, 3.72, 7.91], [8.67, 6.19, 8.14], [10.63, 1.68, 6.18], [1.77, 9.0, 9.74], [5.81, 4.32, 10.49], [8.94, 3.6, 8.0], [3.6, 9.46, 7.88], [3.81, 9.1, 5.4], [8.69, 1.02, 7.78], [0.18, 0.11, 8.87], [8.81, 9.17, 8.22], [1.68, 10.53, 6.73], [0.79, 7.88, 1.39], [10.54, 6.74, 10.11], [2.49, 5.53, 2.34]], "Ti": [[9.67, 5.15, 6.98], [3.02, 9.15, 0.56]], "Y": [[4.79, 5.1, 6.78], [7.83, 7.7, 6.72], [7.79, 10.03, 3.64], [5.97, 7.79, 1.08]], "Zr": [[7.19, 10.39, 8.68], [10.1, 10.35, 6.78], [7.43, 4.99, 9.31], [7.62, 2.55, 6.49], [2.11, 1.89, 6.19], [4.84, 7.97, 8.69]]}}, "density": {"method": "The volume that VASP's r²SCAN+rVV10 gave after the learned potential's quench.", "known_error": "It was 4% from the measured density (root mean square) in 45 oxide glasses and dense films.", "g_per_cm3": 8.1}, "thermal_conductivity": {"method": "Calculated by the harmonic theory of Allen and Feldman, in r²SCAN+rVV10 without spin, by our plane-wave PAW DFT code. That relaxed the cell's atoms again at its volume, to 0.003 eV/Å, and found its force constants by perturbation theory, at 500 eV and Γ. They were interpolated to 4×4×4 wavevectors, with the long-ranged forces of the Born charges. A mode's diffusivity sums its couplings to the others by the heat flux, and we gave that sum's delta function a Gaussian's standard deviation of 1.1 meV, which is four spacings of the lower half of the modes. The modes have Bose–Einstein statistics, and the structure is frozen at every temperature. Anharmonicity, the long free paths of sound waves, any electrons' heat and a film's interfaces are left out.", "known_error": "It usually reads low, and it failed its check on films. For about 55 bulk oxide glasses at room temperature, it gave a median 0.8 of the measured value, and 0.65 to 1.1 for eight in ten. About a quarter of those were measured as diffusivities, which we multiplied by our own heat capacities. For 19 oxide and nitride films the median was 0.8 too, but that range was 0.5 to 1.6, and it predicted the changes between one laboratory's films no better than assuming none. In–Zn and In–Ga–Zn oxides read 0.45 to 0.75, and no oxide of Hf or Zr could be checked. Other temperatures are nearly unchecked, and the cold values can be much lower still, as Si₃N₄'s was at 100 K.", "at_300_k_w_per_m_k": 0.858, "along_x_y_and_z_at_300_k_w_per_m_k": [0.908, 0.749, 0.918], "by_temperature_w_per_m_k": {"100 K": 0.406, "150 K": 0.575, "200 K": 0.702, "250 K": 0.793, "300 K": 0.858, "400 K": 0.938, "500 K": 0.983, "600 K": 1.01}}, "dielectric_response": {"method": "Perturbation theory in r²SCAN+rVV10 by our DFT code, on a shifted 2×2×2 mesh, with the ions' part from the harmonic modes at Γ. One soft mode can dominate that part in a cell.", "known_error": "These weren't themselves checked against measurements. In 356 oxide cells both constants were a median 2% above those of a method in VASP, whose static constant erred by about 25% against measured oxides. That one was 1.6 to 1.8 times too high for five of nine films with much La or Zr, and only 0.4 to 0.6 of the four highest measured constants, those of Nb₂O₅, SrTa₂O₆, LaLuO₃ and a bismuth borate.", "electronic_dielectric_constant": 4.47, "static_dielectric_constant": 20.1, "mean_born_charges_e": {"Hf": 4.92, "O": -2.49, "Ti": 4.48, "Y": 4.1, "Zr": 5.09}}, "notes_on_the_results": {"remarks": ["1 of the 6 melts showed Bragg peaks at first, and ended amorphous only when cooled again, faster."]}, "run_times": ["r²SCAN+rVV10 relaxation, perturbation theory with a field and Allen–Feldman sums in our DFT code (100 atoms): 807 s on 16 vCPUs (AMD EPYC)."]}